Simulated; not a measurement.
{"formula": "BaRh(PO4)2", "space_group": "C2/m", "property": "plasma frequency and Fermi velocity", "method": {"name": "r²SCAN", "program": "The DFT code and BoltzTraP2 26.3.1", "known_error": "In our tests on 28 metals, its plasma frequencies missed the measured ones by 13% in the median and were mostly too high, most of all in the magnets Fe and FeSn, at 1.7 and 2.6 times the measured."}, "notes": ["BoltzTraP2 interpolated the bands from 960 irreducible k-points. The sums over the Fermi surface are at 300 K, without spin–orbit coupling. The plasma frequency is Drude's, unscreened. All electrons are taken to have one mean free path λ, which isn't calculated. Correlations that make electrons heavier are left out.", "These are the figures of the magnetic order that is given, and can change much with that order.", "The remaining notes are on the crystal's structure and ground state.", "Without a U, r²SCAN can turn an insulating oxide or halide with moments into a metal.", "r²SCAN can give a metal moments that are too large, or that the real one lacks, and can choose the wrong order."], "caution": "The crystal's structure or ground state is in some doubt; see the notes after the results.", "structure": {"cell": {"a": 8.052, "b": 5.207, "c": 7.771, "beta": 95.46}, "sites": [["Ba", "2a", 0, 0, 0], ["Rh", "2c", 0, 0, 0.5], ["P", "4i", 0.3729, 0, 0.699], ["O", "4i", 0.2424, 0, 0.5419], ["O", "4i", 0.3135, 0, 0.8779], ["O", "8j", 0.0149, 0.258, 0.3136]], "relaxed_in": "r²SCAN", "starting_structure": "a calculated one from the Alexandria database"}, "values": {"plasma_frequency_eV": 1.03, "rms_fermi_velocity_1e5_m_per_s": 1.58, "resistivity_times_mean_free_path_1e-16_ohm_m2": 79.0, "lowest_plasma_frequency_eV": 0.4, "highest_plasma_frequency_eV": 1.41, "resistivity_times_mean_free_path_along_best_axis_1e-16_ohm_m2": 41.7, "resistivity_times_mean_free_path_along_worst_axis_1e-16_ohm_m2": 391, "spin_polarisation_of_current_percent": -100}, "ground_state": {"method": "r²SCAN", "program": "dft", "energy_above_hull_meV_per_atom": 18, "magnetic_order": "ferromagnetic", "kind_of_order_is_decided_in_this_method": false}, "notes_on_the_results": {"notes": ["The plasma frequency is 1.41 eV along b, 1.02 along a and 0.40 normal to the ab plane, with a root mean square of 1.03.", "The resistivity times λ is 41.7 × 10⁻¹⁶ Ω m² along b, 87.3 along a and 391 normal to the ab plane, with a harmonic mean of 79.0.", "The mean plasma frequency is 0.01 eV for the majority spin and 1.03 eV for the minority spin, which add in squares. In these sums the two spins have 0.00 and 0.22 states per eV and atom. With one relaxation time, the current's spin polarisation is 100%, in favour of the minority spin.", "The remaining notes are on the crystal's structure and ground state.", "The magnetic order is undecided, since the lowest states are too close to rank with confidence.", "The ground state's Fermi level lies about 0.5 eV below a gap of about 1.5 eV, with 1 hole between them for every 12 atoms.", "The ground state leaves out spin–orbit coupling, which is strong on Rh, and can change or remove the moments, and with them the order and any gap."]}, "run_times": {"this_property": ["r²SCAN single point with band energies, 6 runs (12 atoms, 576 k-points, spin-polarised): from 29 s (bands at 140 k-points) to 62 s (bands at 372 k-points) on 16 vCPUs (AMD EPYC), summing to 4.2 min.", "BoltzTraP2, band interpolation and Boltzmann transport, 3 runs (12 atoms, 5 bands): from 3 s (140 irreducible k-points) to 6 s (960 irreducible k-points) on 4 vCPUs (Intel Xeon), summing to 12 s.", "Together these used 67 vCPU-minutes."]}}